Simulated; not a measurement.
{"formula": "ZnF2", "space_group": "P4_2/mnm", "property": "an insulator's onset of absorption, refractive index and limiting solar efficiency", "method": {"name": "an absorption spectrum, starting from the crystal as relaxed in r²SCAN", "program": "dft", "settings": {"gap": "G0W0", "wavelength": 589, "thickness": 500}, "run_in": "r²SCAN", "by_quantity": ["optical gap: r²SCAN with independent particles and G₀W₀'s gap, where absorption reaches 1 per μm; by direct transitions alone, 0.96 eV above the indirect gap", "band gap: G₀W₀ from r²SCAN", "birefringence: r²SCAN with independent particles and G₀W₀'s gap, at 589 nm; in size", "birefringence: r²SCAN with independent particles and G₀W₀'s gap, at long wavelengths; in size", "electronic permittivity: r²SCAN with independent particles and G₀W₀'s gap; a mean over directions", "refractive index: r²SCAN with independent particles and G₀W₀'s gap, at 589 nm; a mean over directions", "refractive index: r²SCAN with independent particles and G₀W₀'s gap, at long wavelengths; a mean over directions"], "in_general": "Direct transitions are summed as independent particles, usually on r²SCAN's bands, and all are moved by one shift, to the chosen method's least direct gap. Excitons, local fields, phonons and spin–orbit coupling are left out. G₀W₀'s gap includes the DFT code's correction for its incomplete basis. Abbe numbers are typically a quarter too high, and absorption near the edge is often only half the measured. The DFT code gives the shifted dielectric function and the gap's transitions, from few k-points, since it interpolates by k·p theory. Our own scripts work out the absorption, indices, Kane energy and a film's limiting efficiency under NREL's ASTM G173 spectrum.", "caveats": ["A shift to G₀W₀'s gap, with no excitons to draw the absorption back down, tends to make the index and its dispersion too low, most where the gap is wide."]}, "notes": ["A shift to G₀W₀'s gap, with no excitons to draw the absorption back down, tends to make the index and its dispersion too low, most where the gap is wide. Our tests of the index and the Abbe number were with HSE06's gap."], "caution": "Some of these results are doubtful; see the notes after them.", "structure": {"cell": {"a": 4.704, "c": 3.126}, "sites": [["Zn", "2a", 0, 0, 0], ["F", "4f", 0.3032, 0.3032, 0]], "relaxed_in": "r²SCAN", "starting_structure": "a measured one from the Crystallography Open Database"}, "values": {"photon_energy_at_which_absorption_reaches_1_per_μm_in_eV": "9.31 (by direct transitions alone, 0.96 eV above the indirect gap)", "height_of_the_onset_of_absorption_above_the_band_gap_in_eV": 0.96, "Kane_energy_of_the_transition_across_the_least_direct_gap_in_eV": 0.0, "spread_of_the_onset_of_absorption_between_polarisations_in_eV": 0.02, "absorption_coefficient_at_589_nm_in_per_μm": 0, "limiting_solar_efficiency_of_a_film_500_nm_thick_in_%": 0, "refractive_index_at_589_nm": 1.46, "refractive_index_at_589_nm_if_that_lies_below_the_direct_gap": 1.46, "long-wave_refractive_index_by_independent_particles": 1.45, "electronic_permittivity_by_independent_particles": 2.1, "birefringence_at_589_nm": 0.021, "birefringence_at_589_nm_if_that_lies_below_the_direct_gap": 0.021, "long-wave_birefringence_by_independent_particles": 0.021, "Abbe_number": 130.0, "band_gap_by_G₀W₀_to_which_the_spectrum_is_moved_in_eV": 8.35}, "notes_on_the_results": {"notes": ["Optical spectrum by independent particles, in the DFT code with r²SCAN, without excitons, local fields, phonons or spin–orbit coupling. Every transition is moved up by 4.17 eV, which makes the least direct gap the same as in G₀W₀ from r²SCAN, 8.45 eV. The band gap in G₀W₀ from r²SCAN is 8.35 eV, and without phonons nothing is absorbed between the two. G₀W₀'s gap includes the effect of the self-energy's off-diagonal terms.", "The transition across r²SCAN's least direct gap, at Γ, is forbidden or nearly so: its Kane energy 2|p|²/m is under 0.01 eV. The first one at that point whose mean Kane energy is 1 eV or more lies 1.66 eV higher.", "Averaged over polarisations, absorption reaches 1 per μm (10⁴ cm⁻¹) at 9.31 eV, which is 0.96 eV above the band gap of 8.35 eV, and 10 per μm at 10.24 eV. At 589 nm (2.10 eV) there is none. Direct absorption that is under 1 per μm, but can still matter in a thick piece, begins at the least direct gap of 8.45 eV.", "The polarisations' onsets lie close together: their spread, from where one reaches 1 per μm to where all do, is 0.02 eV.", "Up to 15 eV, the mean ε₂ has a peak of 1.4 at 13.8 eV.", "With the ions held, the mean permittivity is 2.10 in the static limit, for a long-wave index of 1.45 and a birefringence of 0.021. At 589 nm the mean refractive index is 1.46 (1.45 across c and 1.47 along c), with a birefringence of 0.021. The mean index rises by 0.0035 from 656 to 486 nm, for an Abbe number of 130.0.", "So wide a gap takes little sunlight: a film 500 nm thick would have a limiting efficiency of 0.0%.", "The compact d levels of Zn converge very slowly with the basis in GW, so where they form a band edge, the gap rests on the DFT code's correction for that basis, and may be off by a few tenths of an eV. But its accuracy isn't established for Zn, where the error may be larger.", "The self-energy's off-diagonal terms, which G₀W₀ usually leaves out, are included here. They change its band gap by −0.19 eV, and that figure may be off by an amount that isn't measured for this crystal."], "on_the_method": {"caveats": ["The compact d levels of Zn converge very slowly with the basis in GW, so where they form a band edge, the gap rests on the DFT code's correction for that basis, and may be off by a few tenths of an eV. But its accuracy isn't established for Zn, where the error may be larger.", "The self-energy's off-diagonal terms, which G₀W₀ usually leaves out, are included here. They change its band gap by −0.19 eV, and that figure may be off by an amount that isn't measured for this crystal."]}}, "run_times": {"this_calculation": ["G₀W₀@r²SCAN quasiparticle energies with their ground state, 2 runs (6 atoms, 183 bands, 100 eV screening cutoff): 39 s (64 k-points) and 4.0 min (128 k-points) on 4 vCPUs.", "G₀W₀@r²SCAN quasiparticle energies without the basis correction, with their ground state (6 atoms, 128 k-points, 183 bands, 100 eV screening cutoff): 30 s on 4 vCPUs (Intel Xeon).", "G₀W₀@r²SCAN quasiparticle energies with the basis correction, with their ground state (6 atoms, 128 k-points, 135 bands, 100 eV screening cutoff): 37 s on 4 vCPUs (Intel Xeon).", "G₀W₀@r²SCAN quasiparticle energies with the basis correction and off-diagonal terms, with their ground state (6 atoms, 128 k-points, 135 bands, 100 eV screening cutoff): 45 s on 4 vCPUs (Intel Xeon).", "r²SCAN single point with band energies (6 atoms, 128 k-points, bands at 21 k-points): 2 s on 4 vCPUs (Intel Xeon).", "r²SCAN single point with independent-particle optics (6 atoms, 216 k-points, 17 empty bands, k·p interpolation between the k-points): 53 s on 4 vCPUs (Intel Xeon).", "r²SCAN single point with independent-particle optics (6 atoms, 216 k-points, 1 k-point for the optics, 11 empty bands): 7 s on 4 vCPUs (Intel Xeon).", "Together these used 30 vCPU-minutes."]}}